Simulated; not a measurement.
{"formula": "Ag2ZnSiTe4", "space_group": "I-4", "property": "point defect", "of": {"defect": "Zn vacancy"}, "method": {"name": "r²SCAN+rVV10 supercell at one k-point, searched from several starting structures in PBEsol, corrected for its size, and set against HSE06's band edges", "program": "VASP 6.6.1, with our DFT code for the band edges and the permittivity, and pydefect 0.10.1 for the correction"}, "notes": ["Charges from +2 to −2 were calculated, in a supercell of 48 atoms whose images lie 11.6 Å apart. There, at one mean-value k-point, away from Γ, VASP relaxed 20 defect structures with PBEsol, and then, with r²SCAN+rVV10, the best at each charge that the defect held. A relaxation stops, often at its first step in the second functional, once it is predicted to gain under 4 meV more in the first or 8 meV in the second, and that gain is counted. One that runs out of steps may have up to 50 meV left. The size correction (after Kumagai and Oba) uses a static permittivity of 11.1 to 11.2 by axis.", "At a charge of 0 or above, the vacancy's holes can bond the anions around it in many ways. So further starting structures brought those anions together, or moved one towards the empty site. The most promising new structures, if any, were also relaxed in r²SCAN+rVV10, and count where it finds them clearly lower. A still lower one isn't ruled out.", "The remaining notes are on the crystal's structure and ground state.", "r²SCAN+rVV10 puts Cu's and Ag's filled d levels too high, so such a compound's gap is typically 0.6 to 1.1 eV too narrow, and can close.", "With spin–orbit coupling a gap in r²SCAN+rVV10 is usually too narrow, so it needn't be nearer the real one than the gap without."], "caution": "Some of these results are doubtful; see the notes after them.", "structure": {"cell": {"a": 6.303, "c": 11.816}, "sites": [["Ag", "2a", 0, 0, 0], ["Ag", "2c", 0, 0.5, 0.25], ["Zn", "2b", 0, 0, 0.5], ["Si", "2d", 0, 0.5, 0.75], ["Te", "8g", 0.2243, 0.2593, 0.6269]], "relaxed_in": "r²SCAN+rVV10", "starting_structure": "a calculated one, made by putting other elements into a structure from the Materials Project or the Crystallography Open Database and relaxing it with the learned potential PET-OMat"}, "values": {"host_band_gap_eV": 1.56, "stable_charges": [0, -1, -2], "further_charges_may_be_stable": true, "transition_levels": [{"charges": "0/-1", "above_valence_band_eV": null, "below_conduction_band_eV": null}, {"charges": "-1/-2", "above_valence_band_eV": 0.29, "below_conduction_band_eV": 1.27}], "formation_energy_with_fermi_level_at_valence_band_top_eV": {"0": null, "-1": 1.26, "-2": 1.55}, "formation_energy_with_fermi_level_in_mid_gap_eV": -0.01, "growth_for_these_energies": {"favours_the_defect": "most", "chemical_potentials_from_elements_at_0_K_eV": {"Zn": -1.07}, "in_equilibrium_with": ["elemental Te", "solid ZnTe from the Materials Project"]}, "opposite_growth": {"chemical_potentials_from_elements_at_0_K_eV": {"Zn": -1.06}, "in_equilibrium_with": ["solid SiTe₂ (structure by analogy)", "solid ZnTe from the Materials Project", "solid Si₂Te₃ from our own calculations"], "adds_to_formation_energy_eV": 0.01}, "unpaired_electrons": {"-1": 1, "-2": 0}}, "ground_state": {"method": "r²SCAN+rVV10", "program": "our DFT code", "energy_above_hull_meV_per_atom": 1, "magnetic_order": "none"}, "notes_on_the_results": {"notes": ["Aligned by the mean electrostatic potential, HSE06's valence-band top lies 0.28 eV below r²SCAN+rVV10's, and its conduction-band bottom 0.19 eV above r²SCAN+rVV10's, whose gap is 1.08 eV with the supercell's settings. These values leave out spin–orbit coupling, which narrows the ground state's gap by 0.18 eV. Unless it is said below, a deep level stays put while those edges move, so its depth changes by that edge's shift.", "The level (0/−1) isn't given: a further hole may well be held like the one before it, but this method can't show how deeply. It isn't known whether the defect can turn positive. At a charge of −1 the hole has a wide orbital made of the band's own states, so that hole's energy is counted from the valence-band top, and moves with it from r²SCAN to HSE06.", "At a charge of −2, its 4 nearest Te (at first 2.63 Å away) move about 0.25 Å inwards. At a charge of −1, with one unpaired electron, its 4 nearest Te (at first 2.63 Å away) move about 0.25 Å inwards.", "The following capture's numbers are only for information, and aren't settled, since a carrier has a wide orbital, which so small a cell confines. At a charge of −1 the defect can capture an electron from the conduction-band bottom, which frees 1.27 eV. The atoms then move, by 1.5 amu^½ Å in mass-weighted distance, and give 0.07 eV to phonons, so the emission peaks at 1.20 eV. Of that relaxation, 0.04 eV is the correction for the cell's size, mostly for the ions' polarisation beyond it. The motion and its forces are only those within the cell. They relax too little within the cell for the phonons' energy to be told from noise, but by a classical estimate the band is 0.15 eV wide at half its height at 300 K. As it came, that energy is 26 meV, for a Huang–Rhys factor of 2.8, which is only for information. The two states' parabolas cross 4.8 eV up, which is the classical barrier to capture without light. Any error in HSE06's gap passes into these energies.", "These further numbers aren't settled. By r²SCAN+rVV10's own states, at +1, 0, −1 and −2, (0/−1) lies 0.04 eV inside the valence band. A carrier in a wide orbital is counted from its band edge there, and moves with it from r²SCAN to HSE06. The energy of so spread a hole depends on the cell. At its one k-point, the perfect crystal's highest filled level lies 0.28 eV below the valence-band top.", "These numbers aren't settled, and are only for information. With the Fermi level at the valence-band top, the formation energy came out at 1.22 eV or less at a charge of 0. A bound isn't a run's energy, but that of the next charge with a weakly bound carrier added.", "With the Fermi level at the valence-band top, the formation energy is 1.60 eV at a charge of +1. By these runs that charge is never stable, and in a larger cell the defect may not keep it.", "With the Fermi level less than 0.78 eV below the conduction-band bottom its energy is below zero, so it would form until it had pushed the Fermi level back."], "on_the_method": {"known_error": "This sort of defect wasn't checked systematically, but donors' levels deeper than 0.1 eV were 0.4 eV from measured ones on average, and anion vacancies' 0.6 eV; formation energies were 0.5 eV off for Schottky and Frenkel pairs, nearly all in halides, and a like calculation of neutral oxygen vacancies was 0.8 eV off."}}, "run_times": {"this_property": ["Our DFT code, r²SCAN single point (8 atoms, 36 k-points): 6 s on 4 vCPUs (Intel Xeon 6975P-C).", "Our DFT code, r²SCAN single point (8 atoms, 200 k-points): 9 s on 16 vCPUs (Intel Xeon).", "Our DFT code, r²SCAN single point with band energies, 2 runs (8 atoms, 36 k-points): 11 s (bands at 18 k-points) and 20 s (bands at 62 k-points) on 4 vCPUs (Intel Xeon Platinum 8488C).", "Our DFT code, HSE06 single point with band energies (8 atoms, 75 k-points, bands at 4 k-points): 2.1 min on 16 vCPUs (AMD EPYC).", "Our DFT code, r²SCAN single point with band energies (8 atoms, 75 k-points, bands at 4 k-points): 9 s on 4 vCPUs (AMD EPYC).", "Our DFT code, r²SCAN DFPT Γ-point phonons, permittivity and Born charges with their ground state (8 atoms, 5×5×5 k-mesh, 7×7×7 k-mesh for the density and further k-points of its own for the field's response): 2.8 min on 16 vCPUs (AMD EPYC).", "pydefect, finite-size charge corrections, 19 runs: 2 to 3 s each on 4 vCPUs (AMD EPYC), summing to 52 s.", "Its runs, timed or not, include those on the perfect crystal, and any on an element, but not those behind its hull of competing phases."]}}